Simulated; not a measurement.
{"formula": "Mn4RhS8", "space_group": "C2/m", "property": "phonon spectrum", "method": {"name": "harmonic phonons by finite displacements in r²SCAN", "program": "The DFT code for the forces and phonopy 4.13 for the interpolation, with our own scripts for the force constants and sums", "known_error": "In our tests on crystals that r²SCAN makes magnetic metals, the highest optical frequency at Γ, without any longitudinal shift, was typically 4% from the measured one and at worst 19% (12 crystals), but it gave a stable ferromagnet (hcp Co) a large imaginary mode in two programs."}, "notes": ["The force constants are from frozen waves at 8 distinct wavevectors, on a superlattice that is at least 13 Å across.", "Its magnetic state has less symmetry than its space group, as has any distortion that comes with it, which can split modes, and where it makes two kinds of one named point, the softer is listed.", "The electrons are smeared by 0.15 eV, which weakens any anomaly that comes from the Fermi surface.", "The sums over the modes are given whether or not the crystal survives to each temperature, and leave out anharmonicity, thermal expansion, the electrons' part and the spins' part.", "The k-points can move a metal's low modes far: in our tests a denser mesh raised one by half in one metal, and made a large imaginary one real in another.", "An instability that the Fermi surface causes between the calculated wavevectors could be missed, as could a weak one to a uniform strain.", "The Debye temperature is that of a Debye spectrum with the same mean frequency, and can lie far from the usual one, which rests on the sound waves.", "The dispersion's lines are in the reciprocal axes of the conventional cell, and run from Γ up to the wave that doubles the primitive cell. A point with * is interpolated, which is least sure for the lowest branches, and can make a real mode imaginary. The moments make some equivalent directions unlike. Each line is only one of those, and its indices don't say which.", "Wavevectors q are in the reciprocal axes of the conventional cell.", "The remaining notes are on the crystal's structure and ground state.", "r²SCAN can give a metal moments that are too large, or that the real one lacks, and can choose the wrong order."], "caution": "Some of these results are doubtful; see the notes after them.", "values": {"has_imaginary_modes": false, "highest_frequency_cm-1": 364, "optical_frequencies_at_gamma_cm-1": [119, 119, 129, 132, 136, 144, 150, 157, 174, 177, 178, 189, 224, 225, 234, 235, 242, 246, 250, 253, 266, 276, 283, 289, 298, 298, 304, 309, 312, 316, 326, 328, 332, 349, 357, 362], "frequencies_at_zone_boundary_cm-1": {"q = (0, 0, 1/2)": [57, 73, 93, 94, 99, 117, 136, 142, 146, 151, 165, 168, 173, 185, 195, 217, 236, 237, 238, 254, 258, 259, 270, 273, 278, 283, 288, 294, 297, 306, 307, 318, 318, 326, 329, 336, 345, 348, 357], "q = (1, 0, 1/2)": [62, 69, 102, 108, 114, 127, 130, 134, 138, 140, 143, 158, 162, 175, 193, 208, 229, 238, 239, 247, 261, 267, 270, 274, 279, 281, 283, 293, 297, 304, 311, 315, 317, 324, 330, 339, 342, 350, 363], "q = (1/2, 1/2, 1/2)": [67, 76, 107, 112, 116, 127, 132, 141, 147, 149, 153, 157, 166, 167, 181, 224, 230, 230, 249, 254, 259, 263, 271, 277, 282, 286, 287, 291, 302, 306, 307, 312, 314, 322, 325, 338, 344, 348, 353], "q = (1/2, 1/2, 0)": [70, 86, 94, 96, 117, 122, 137, 140, 145, 147, 153, 156, 160, 164, 187, 226, 234, 238, 248, 252, 255, 262, 272, 277, 278, 281, 282, 283, 293, 300, 308, 312, 315, 316, 326, 334, 351, 352, 357], "q = (1, 0, 0)": [77, 95, 104, 114, 116, 118, 124, 133, 142, 144, 147, 159, 169, 176, 179, 228, 233, 234, 238, 240, 256, 259, 261, 264, 268, 287, 289, 292, 293, 306, 308, 311, 320, 325, 333, 336, 337, 348, 350]}, "dispersion_cm-1": {"(ζ, 0, 0)": {"ζ = 0": [0, 0, 0, 119, 119, 129, 132, 136, 144, 150, 157, 174, 177, 178, 189, 224, 225, 234, 235, 242, 246, 250, 253, 266, 276, 283, 289, 298, 298, 304, 309, 312, 316, 326, 328, 332, 349, 357, 362], "ζ = 1/2*": [55, 62, 75, 110, 116, 122, 133, 135, 143, 152, 159, 165, 166, 175, 188, 224, 229, 233, 235, 243, 248, 255, 266, 269, 279, 283, 288, 292, 293, 305, 312, 314, 317, 322, 331, 333, 347, 355, 358], "ζ = 1": [77, 95, 104, 114, 116, 118, 124, 133, 142, 144, 147, 159, 169, 176, 179, 228, 233, 234, 238, 240, 256, 259, 261, 264, 268, 287, 289, 292, 293, 306, 308, 311, 320, 325, 333, 336, 337, 348, 350]}, "(0, ζ, 0)": {"ζ = 0": [0, 0, 0, 119, 119, 129, 132, 136, 144, 150, 157, 174, 177, 178, 189, 224, 225, 234, 235, 242, 246, 250, 253, 266, 276, 283, 289, 298, 298, 304, 309, 312, 316, 326, 328, 332, 349, 357, 362], "ζ = 1/2*": [72, 78, 99, 101, 117, 122, 132, 133, 144, 150, 154, 156, 158, 175, 185, 227, 232, 237, 243, 254, 260, 262, 265, 272, 275, 280, 284, 287, 288, 299, 308, 311, 313, 318, 327, 335, 349, 351, 357], "ζ = 1": [77, 95, 104, 114, 116, 118, 124, 133, 142, 144, 147, 159, 169, 176, 179, 228, 233, 234, 238, 240, 256, 259, 261, 264, 268, 287, 289, 292, 293, 306, 308, 311, 320, 325, 333, 336, 337, 348, 350]}, "(0, 0, ζ)": {"ζ = 0": [0, 0, 0, 119, 119, 129, 132, 136, 144, 150, 157, 174, 177, 178, 189, 224, 225, 234, 235, 242, 246, 250, 253, 266, 276, 283, 289, 298, 298, 304, 309, 312, 316, 326, 328, 332, 349, 357, 362], "ζ = 1/4*": [35, 45, 67, 110, 114, 118, 133, 138, 143, 156, 161, 170, 175, 181, 193, 225, 230, 232, 236, 246, 251, 255, 265, 272, 274, 283, 287, 294, 296, 306, 311, 314, 316, 327, 328, 331, 346, 354, 362], "ζ = 1/2": [57, 73, 93, 94, 99, 117, 136, 142, 146, 151, 165, 168, 173, 185, 195, 217, 236, 237, 238, 254, 258, 259, 270, 273, 278, 283, 288, 294, 297, 306, 307, 318, 318, 326, 329, 336, 345, 348, 357]}}, "density_of_states": {"bin_width_cm-1": 20, "percent_of_modes": [0, 0, 1, 3, 3, 6, 8, 8, 7, 3, 0, 8, 8, 10, 10, 11, 7, 7, 1]}, "mean_frequency_cm-1": 229, "mean_frequency_by_element_cm-1": {"Mn": 196, "Rh": 162, "S": 253}, "debye_temperature_of_the_mean_frequency_K": 439, "widest_gap_cm-1": 13, "branch_groups": [{"branches": 15, "range_cm-1": [0, 195], "kinetic_energy_percent": {"Mn": 51, "S": 33, "Rh": 16}}, {"branches": 24, "range_cm-1": [208, 364], "kinetic_energy_percent": {"S": 79, "Mn": 18}}], "zero_point_energy_meV_per_atom": 42.5, "vibrational_free_energy_meV_per_atom": {"50 K": 42, "100 K": 40, "200 K": 27, "298 K": 5, "600 K": -105, "1000 K": -310}, "vibrational_entropy_J_per_K_mol_atoms": {"50 K": 1.6, "100 K": 6.7, "200 K": 17.7, "298 K": 26.1, "600 K": 42.6, "1000 K": 55.1}, "isochoric_heat_capacity_J_per_K_mol_atoms": {"50 K": 3.9, "100 K": 11.5, "200 K": 19.7, "298 K": 22.3, "600 K": 24.2, "1000 K": 24.7}, "isochoric_specific_heat_at_298_K_J_per_g_K": 0.501, "mean_on_site_force_constant_N_per_m": {"Mn": 150, "Rh": 191, "S": 132}, "rms_displacement_along_one_axis_at_298_K_Å": {"Mn": 0.087, "Rh": 0.075, "S": 0.086}, "rms_displacement_along_one_axis_at_0_K_Å": {"Mn": 0.044, "Rh": 0.036, "S": 0.05}, "rms_displacement_by_axis_at_298_K_Å": {"Mn": {"a": 0.093, "b": 0.08, "c": 0.086}, "Rh": {"a": 0.073, "b": 0.073, "c": 0.074}, "S": {"a": 0.088, "b": 0.082, "c": 0.086}}}, "structure": {"cell": {"a": 11.089, "b": 6.833, "c": 7.898, "beta": 130.35}, "sites": [["Mn", "4g", 0, 0.2768, 0], ["Mn", "4i", 0.2747, 0, 0.5166], ["Rh", "2c", 0, 0, 0.5], ["S", "4i", 0.004, 0, 0.8081], ["S", "4i", 0.4604, 0, 0.1851], ["S", "8j", 0.2085, 0.2357, 0.666]], "relaxed_in": "r²SCAN", "starting_structure": "a calculated one from the Alexandria database"}, "ground_state": {"method": "r²SCAN", "program": "dft", "energy_above_hull_meV_per_atom": 44, "magnetic_order": "antiferromagnetic"}, "notes_on_the_results": {"notes": ["The zone's boundary is listed only where a wave doubles the cell. The softest mode there has 44% of its kinetic energy on S, 33% on Mn and 23% on Rh, and moves the atoms mostly along a. Mn moves furthest.", "It's calculated as a metal, without LO–TO splitting, so if the real crystal has a gap, the top of each band of modes may be too low.", "The forces are those of its calculated antiferromagnetic order at 0 K.", "The remaining notes are on the crystal's structure and ground state.", "In its magnetic order, a distortion strains the crystal by up to 0.3% and shifts atoms by up to 0.03 Å, which is averaged out in the structure that is given.", "The ground state's bands, in r²SCAN, touch or overlap only slightly, and that functional can close a real gap."]}, "run_times": {"this_property": ["r²SCAN single point, 190 runs (spin-polarised): from 50 s (26 atoms, 108 k-points) to 3.8 min (52 atoms, 54 k-points) on 16 vCPUs, summing to 6.8 h.", "phonopy, phonon spectrum and thermal properties from given force constants (13 atoms): 2 s on 4 vCPUs (Intel Xeon).", "phonopy, phonon density of states from given force constants (13 atoms): 2 s on 4 vCPUs (Intel Xeon).", "phonopy, phonon dispersion from given force constants (13 atoms): 1 s on 4 vCPUs (Intel Xeon).", "Together these used 109 vCPU-hours."]}}